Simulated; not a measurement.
{"formula": "Na2Cu2TeO6", "space_group": "C2/m", "property": "Bader charges", "method": {"name": "r²SCAN+U (U = 3 eV on Cu), with Bader's analysis of the density", "program": "our DFT code", "known_error": "In our tests on over 100 crystals, our DFT code's and VASP's mean charges of an element differed by 0.01 e in the median, and by about 0.3 e at most, in perchlorates, where our DFT code's match a calculation with all the electrons."}, "notes": ["A Bader charge is not an oxidation state: in a salt it's usually smaller, and in an alloy it also counts how the atoms share the space.", "Our own script averages the atoms' charges, and gives any maximum of the density on a bond between two like atoms of a non-metal or metalloid to those atoms.", "The values leave out spin–orbit coupling.", "The remaining notes are on the crystal's structure and ground state.", "In our tests on ten oxides and oxychlorides of divalent Cu, the gap in r²SCAN with a U missed measured ones by 0.4 eV on average, and was from 1.0 too narrow to 0.4 too wide.", "r²SCAN+U can choose the wrong magnetic order, or give one to a crystal that really has none."], "values": {"mean_charges_e": {"Na": 0.88, "Cu": 1.18, "Te": 3.37, "O": -1.25}, "mean_basin_volumes_Å3": {"Na": 8.2, "Cu": 10.2, "Te": 8.6, "O": 14.7}}, "structure": {"cell": {"a": 5.737, "b": 8.66, "c": 5.93, "beta": 114.17}, "sites": [["Na", "4g", 0, 0.1846, 0], ["Cu", "4h", 0, 0.3353, 0.5], ["Te", "2c", 0, 0, 0.5], ["O", "4i", 0.2428, 0, 0.3376], ["O", "8j", 0.1917, 0.1633, 0.7147]], "relaxed_in": "r²SCAN+U (U = 3 eV on Cu)", "starting_structure": "a measured one from the Crystallography Open Database"}, "ground_state": {"method": "r²SCAN+U", "program": "our DFT code", "energy_above_hull_meV_per_atom": 0, "magnetic_order": "antiferromagnetic"}, "run_times": {"this_property": ["Our DFT code, r²SCAN+U single point with Bader charges (22 atoms, 180 k-points, spin-polarised): 84 s on 16 vCPUs (AMD EPYC)."]}}